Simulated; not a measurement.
{"formula": "RbLiZnCl4", "space_group": "P2_1/m", "property": "effective masses", "method": {"name": "r²SCAN+rVV10 without spin–orbit coupling or phonons, as the bare bands' conductivity masses, averaged over each edge's carriers at 300 K", "program": "The DFT code and BoltzTraP2 26.3.1", "known_error": "In our tests against HSE06 with spin–orbit coupling, r²SCAN's mean masses were 8% off for the electrons of 12 semiconductors and 13% off for the holes of nine, which were mostly too light."}, "notes": ["A carrier's mass is the harmonic mean over directions.", "The distance to the next band is the least at one k-point, among the states within 0.1 eV of the edge.", "Values are capped at 50 mₑ. A heavier mass is only rough, and the interpolation's noise can make it far too light.", "The remaining notes are on the crystal's structure and ground state.", "The gap of a halide in r²SCAN+rVV10 is typically 25 to 35% too narrow, by our tests."], "caution": "The crystal's structure or ground state is in some doubt; see the notes after the results.", "values": {"electron_mass_mₑ": 0.48, "electron_masses_by_direction_mₑ": {"at 4° from the normal to the ab plane": 0.44, "along b": 0.48, "at 4° from a": 0.52}, "electron_density_of_states_mass_mₑ": 0.47, "effective_density_of_conduction_states_at_300_K_per_cm3": 8.1e+18, "conduction_bottom_at": "Γ", "distance_to_the_next_conduction_band_eV": 1.19, "hole_mass_mₑ": 2.0, "hole_masses_by_direction_mₑ": {"along b": 0.69, "along a": 14, "normal to the ab plane": "over 50"}, "hole_density_of_states_mass_mₑ": 5.1, "effective_density_of_valence_states_at_300_K_per_cm3": 2.9e+20, "valence_top_at": "Γ", "distance_to_the_next_valence_band_eV": 0.3}, "structure": {"cell": {"a": 5.914, "b": 6.899, "c": 9.285, "beta": 114.48}, "sites": [["Rb", "2e", 0.1392, 0.25, 0.4139], ["Li", "2e", 0.3742, 0.25, 1.006], ["Zn", "2e", 0.676, 0.25, 0.809], ["Cl", "2e", 0.0041, 0.25, 0.0411], ["Cl", "2e", 0.7527, 0.25, 0.5931], ["Cl", "4f", 0.4024, 0.0056, 0.7954]], "relaxed_in": "r²SCAN+rVV10", "starting_structure": "a calculated one from the Alexandria database"}, "ground_state": {"method": "r²SCAN+rVV10", "program": "dft", "energy_above_hull_meV_per_atom": 26, "magnetic_order": "none"}, "notes_on_the_results": {"notes": ["Holes, whose edge lies at Γ: 0.69 mₑ along b, 14.0 along a and 2000 normal to the ab plane, with a harmonic mean of 1.96. Their density-of-states mass, with all bands and valleys, is 5.14 mₑ. At the edge's own wavevector, the next band lies 0.37 eV lower. Among the states within 0.1 eV of the edge, that vertical distance falls to about 0.30 eV.", "The remaining notes are on the crystal's structure and ground state.", "The crystal's relaxation moved far from the starting structure."]}, "run_times": {"this_property": ["r²SCAN+rVV10 single point with band energies, 6 runs (14 atoms, 30 k-points): from 9 s (bands at 50 k-points) to 24 s (bands at 199 k-points) on 16 vCPUs (Intel Xeon), summing to 90 s.", "BoltzTraP2, band interpolation and Boltzmann transport (14 atoms, 4 bands, 516 irreducible k-points): 18 s on 4 vCPUs (AMD EPYC).", "Together these used 25 vCPU-minutes."]}}